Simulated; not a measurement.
{"formula": "La2AuGa2", "space_group": "C2/m", "property": "Bader charges", "method": {"name": "r²SCAN, with Bader's analysis of the density", "program": "our DFT code", "known_error": "In our tests on over 100 crystals, our DFT code's and VASP's mean charges of an element differed by 0.01 e in the median, and by about 0.3 e at most, in perchlorates, where our DFT code's match a calculation with all the electrons."}, "notes": ["Sites are numbered by element in the order of the structure's list, and are given only where an element's atoms differ by 0.05 e or more.", "A Bader charge is not an oxidation state: in a salt it's usually smaller, and in an alloy it also counts how the atoms share the space.", "Our own script averages the atoms' charges, and gives any maximum of the density on a bond between two like atoms of a non-metal or metalloid to those atoms.", "Electrons between the atoms, as in an electride, count as an atom's unless the density has a maximum there.", "The values leave out spin–orbit coupling."], "structure": {"cell": {"a": 11.091, "b": 4.604, "c": 11.45, "beta": 119.46}, "sites": [["La", "4i", 0.0379, 0, 0.3384], ["La", "4i", 0.195, 0, 0.1128], ["Au", "4i", 0.2601, 0, 0.6658], ["Ga", "4i", 0.3693, 0, 0.4382], ["Ga", "4i", 0.4825, 0, 0.1055]], "relaxed_in": "r²SCAN", "starting_structure": "a calculated one from the Alexandria database"}, "values": {"mean_charges_e": {"La": 1.43, "Au": -1.33, "Ga": -0.77}, "charges_of_unlike_sites_e": {"La1": 1.5, "La2": 1.37, "Ga1": -0.39, "Ga2": -1.15}, "mean_basin_volumes_Å3": {"La": 24.5, "Au": 28.2, "Ga": 25.1}}, "ground_state": {"method": "r²SCAN", "program": "our DFT code", "energy_above_hull_meV_per_atom": 64, "magnetic_order": "none"}, "run_times": {"this_property": ["Our DFT code, r²SCAN single point with Bader charges (10 atoms, 450 k-points): 22 s on 16 vCPUs (AMD EPYC)."]}}